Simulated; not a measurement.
{"formula": "Li2BeB2O5", "space_group": "C2/c", "property": "orbital make-up of the electronic states", "method": {"name": "r²SCAN, with Löwdin's projections of the states", "program": "our DFT code", "known_error": "In our tests on 61 crystals, our DFT code and VASP agreed within 0.05 eV on a centre and 1 point on a share nine times in ten, but another choice of orbitals often changes a share by 10 to 60% of itself, and typically moves a centre by 0.1 eV, or by 0.3 for an early metal's d and 0.7 for a metal's p."}, "notes": ["Our DFT code projects the states on free atoms' orbitals, made orthogonal by Löwdin's method, and our own script averages over energy, so counts and shares are approximate.", "A shell's centre is the mean energy of the middle 80% of its filled states, over all its element's atoms, and its marks are the means around their 10% and 90% points. Its count includes its share of the bonds, so a formally empty shell has one too.", "What a shell has below the lowest energy that is counted, as in the 2s bands of N, O and F, is left out, so its count can be short.", "Energies are from the valence-band top, and states are counted down to −12 eV. A shell may have gaps between its marks, so its centre is a mean and needn't be a level. Weight in a distant band can pull a mark far out, and the centre too.", "The shares of the highest filled and the lowest empty state are means over any states that are degenerate with them. Those within 0.3 eV can differ, since a flatter band nearby can outweigh that state.", "The remaining notes are on the crystal's structure and ground state.", "The gap in r²SCAN is typically 20 to 30% too narrow, by our tests."], "caution": "Some of these results are doubtful; see the notes after them.", "values": {"filled_shells": {"B 2p": {"electrons_per_atom": 1.1, "centre_eV": -4.45, "lower_mark_eV": -6.9, "upper_mark_eV": -2.3}, "O 2p": {"electrons_per_atom": 5.0, "centre_eV": -2.7, "lower_mark_eV": -6.2, "upper_mark_eV": -0.5}}, "shares_within_0.3_eV_of_the_valence_band_top_percent": {"O 2p": 96, "B 2p": 1, "the rest": 3}, "shares_within_0.3_eV_of_the_conduction_band_bottom_percent": {"O 2p": 2, "B 2p": 2, "the rest": 96}, "shares_of_the_highest_filled_state_percent": {"O 2p": 97, "B 2p": 1, "the rest": 2}, "shares_of_the_lowest_empty_state_percent": {"the rest": 99}}, "structure": {"cell": {"a": 5.38, "b": 8.301, "c": 7.955, "beta": 96.84}, "sites": [["Li", "8f", -0.0016, 0.2237, 0.0687], ["Be", "4e", 0, 0.7626, 0.25], ["B", "8f", 0.1869, 0.4865, 0.1679], ["O", "4e", 0, 0.4116, 0.25], ["O", "8f", 0.1515, 0.1186, 0.891], ["O", "8f", 0.1857, 0.3511, 0.65]], "relaxed_in": "r²SCAN", "starting_structure": "a calculated one from the Open Quantum Materials Database"}, "ground_state": {"method": "r²SCAN", "program": "our DFT code", "energy_above_hull_meV_per_atom": 33, "magnetic_order": "none"}, "notes_on_the_results": {"notes": ["The rest of the states lies in shells that aren't named, such as most elements' outer s, or in no orbital, as between the atoms. At the conduction-band bottom it is so large that the named shells are a poor description. Most metals' empty p shells aren't projected on, so their neighbours' counts and shares take in part of that weight."]}, "run_times": {"this_property": ["Our DFT code, r²SCAN single point with density of states (20 atoms, 144 k-points, 1,183-point k-mesh for the density of states): 15 s on 16 vCPUs (AMD EPYC)."]}}